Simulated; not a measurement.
{"formula": "Ba4InTaO8", "space_group": "Cmmm", "property": "Seebeck coefficient against doping and temperature", "of": {"carriers": "holes"}, "method": {"name": "Boltzmann equation at a constant relaxation time, on HSE06's bands with spin–orbit coupling, as our own script fitted them to its levels and r²SCAN's", "program": "The DFT code and BoltzTraP2 26.3.1", "known_error": "In our only tests with gaps over 1 eV in r²SCAN, on three oxides and TiCoSb, whose gaps reach 2.2 eV, it fell short of all 14 measured coefficients, typically by a third."}, "notes": ["BoltzTraP2 interpolated the bands from 155 k-points that symmetry leaves distinct, and misses further points near the edges by about 1 meV.", "Each mass is that of one parabolic band with as many holes and the same conductivity or Seebeck coefficient.", "The values without an axis are for grains of all orientations side by side.", "While one sign of carrier conducts, the coefficient depends on how the relaxation time changes with energy, and not on its length. The second set of values has scattering in proportion to the density of states, which in doped crystals missed measurements by more, nearly always falling short, and sometimes had the wrong sign.", "Doping only moves the Fermi level in the static crystal's bands, which is crude at 10²¹ per cm³. Phonon drag and polarons are left out, and whether the crystal can be so doped or so heated isn't calculated.", "The remaining notes are on the crystal's structure and ground state.", "In a wide-gap oxide of Ti, V, Nb, Ta, Mo or W, the gap in r²SCAN is typically 0 to 15% below the measured edge of absorption, by our tests."], "caution": "Some of these results are doubtful; see the notes after them.", "values": {"net_doping_per_cm3": [1e+18, 1e+19, 1e+20, 1e+21], "seebeck_coefficient_microvolt_per_K": {"300 K": [591, 395, 218, 127], "600 K": [759, 561, 368, 198], "900 K": [832, 634, 437, 248]}, "seebeck_coefficient_with_scattering_by_density_of_states_microvolt_per_K": {"300 K": [501, 304, 120, -12], "600 K": [629, 431, 236, 67], "900 K": [712, 514, 317, 134]}, "seebeck_coefficient_by_axis_microvolt_per_K": {"a": {"300 K": [607, 411, 237, 139], "600 K": [775, 577, 382, 207], "900 K": [837, 639, 442, 250]}, "b": {"300 K": [560, 363, 180, 83], "600 K": [719, 522, 329, 174], "900 K": [815, 617, 421, 240]}, "c": {"300 K": [595, 399, 223, 129], "600 K": [760, 562, 368, 196], "900 K": [832, 634, 437, 248]}}, "conductivity_over_relaxation_time_1e18_per_ohm_m_s": {"300 K": [0.015, 0.15, 1.4, 9.6], "600 K": [0.0087, 0.086, 0.84, 7.1], "900 K": [0.006, 0.06, 0.59, 5.4]}, "conductivity_over_relaxation_time_by_axis_1e18_per_ohm_m_s": {"a": {"300 K": [0.018, 0.18, 1.7, 14], "600 K": [0.012, 0.12, 1.2, 11], "900 K": [0.0091, 0.09, 0.9, 8.4]}, "b": {"300 K": [0.012, 0.12, 1.0, 4.7], "600 K": [0.005, 0.049, 0.47, 3.4], "900 K": [0.003, 0.03, 0.3, 2.6]}, "c": {"300 K": [0.014, 0.14, 1.3, 9.8], "600 K": [0.0086, 0.086, 0.84, 7.1], "900 K": [0.006, 0.06, 0.59, 5.4]}}, "fermi_level_below_the_valence_band_top_eV": {"300 K": [-0.11, -0.05, 0.02, 0.12], "600 K": [-0.31, -0.19, -0.07, 0.06], "900 K": [-0.55, -0.37, -0.19, 0.0]}, "conductivity_mass_in_electron_masses": {"300 K": [1.9, 1.9, 2.1, 2.9], "600 K": [3.2, 3.3, 3.3, 4.0], "900 K": [4.7, 4.7, 4.7, 5.2]}, "seebeck_mass_in_electron_masses": {"300 K": [2.1, 2.1, 2.4, 4.8], "600 K": [3.9, 3.9, 4.0, 4.7], "900 K": [4.6, 4.6, 4.6, 4.8]}, "highest_power_factor_over_relaxation_time_1e10_W_per_m_K2_s": {"300 K": 15, "600 K": 28, "900 K": 33}, "doping_at_that_power_factor_per_cm3": {"300 K": 1e+21, "600 K": 1e+21, "900 K": 1e+21}, "seebeck_coefficient_at_that_power_factor_microvolt_per_K": {"300 K": 127, "600 K": 198, "900 K": 248}, "gap_of_these_bands_eV": 4.86}, "structure": {"cell": {"a": 5.885, "b": 13.358, "c": 5.899}, "sites": [["Ba", "4i", 0, 0.3533, 0], ["Ba", "4j", 0, 0.1458, 0.5], ["In", "2a", 0, 0, 0], ["Ta", "2c", 0.5, 0, 0.5], ["O", "4i", 0, 0.1609, 0], ["O", "4j", 0, 0.3485, 0.5], ["O", "8o", 0.2612, 0, 0.2639]], "relaxed_in": "r²SCAN", "starting_structure": "a calculated one, made by putting other elements into a structure from the Materials Project or the Crystallography Open Database and relaxing it with the learned potential PET-OMat"}, "ground_state": {"method": "r²SCAN", "program": "dft", "energy_above_hull_meV_per_atom": 0, "magnetic_order": "none"}, "notes_on_the_results": {"notes": ["The bands are r²SCAN's, corrected by a fit to HSE06's own levels at 38 k-points. Near the edges the fit misses a point that is left out of it by about 4 meV, on average.", "The bands have a gap of 4.86 eV, against a gap of 3.90 eV in r²SCAN with spin–orbit coupling.", "Within 0.3 eV of their top, the valence bands have maxima at the zone-boundary point k = (0, 1, 0.5) (one valley), at the zone-boundary point k = (0.5, 0.5, 0) (2 valleys, 0.11 eV lower), at a point near k = (0, 1, 0.3) (2 valleys, 0.14 eV lower), at Γ (one valley, 0.15 eV lower) and further off at other points. Here k is in the reciprocal axes of the conventional cell. Valleys with a barrier of under 15 meV between them count as one.", "The highest power factor is sought among the dopings of 10¹⁷ to 10²¹ per cm³ that give the coefficient the carriers' own sign, and leave the Fermi level within 0.5 eV of the gap. At 300, 600 and 900 K it is still rising at one of those limits."]}, "run_times": {"this_property": ["r²SCAN+SOC single point with band energies, 6 runs (14 atoms, 36 k-points): from 9 s (bands at 8 k-points) to 27 s (bands at 63 k-points) on 16 vCPUs (AMD EPYC), summing to 95 s.", "Gaussian-process model of a hybrid's correction to the bands, 3 runs: 2 s each on 4 vCPUs (AMD EPYC), summing to 6 s.", "HSE06+SOC single point with band energies, 2 runs (14 atoms, 3×3×3 k-mesh, light settings): 86 s (bands at 12 k-points) and 1.8 min (bands at 18 k-points) on 16 vCPUs (AMD EPYC).", "BoltzTraP2, band interpolation and Boltzmann transport (14 atoms, 17 bands, 155 irreducible k-points): 6 s on 4 vCPUs (AMD EPYC).", "BoltzTraP2, band interpolation and search for valleys (14 atoms, 17 bands, 155 irreducible k-points): 2 s on 4 vCPUs (AMD EPYC).", "Together these used 78 vCPU-minutes."]}}